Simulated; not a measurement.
{"material": "amorphous As₁₁Te₈₉", "nominal_atomic_percent": {"As": 11.0, "Te": 89.0}, "how_its_cells_were_made": "A learned potential (a NEP) cooled 6 melts of about 100 atoms (starting temperature 1200 K) at 0.7 to 2.1 K/ps, under 0.3 GPa, and another, PET-MAD, annealed them. VASP, in r²SCAN+rVV10 without spin, then relaxed each glass's atoms and volume at 0 K. The melts were cooled under a load, which was chosen to bring six trial glasses near their measured densities. So fast a quench leaves more disorder than a real glass has, and the composition may really crystallise or unmix.", "cell": "Number 3 of 6. One cell's values scatter about the glass's.", "atoms_in_the_cell": {"As": 12, "Te": 91}, "structure": {"method": "A learned potential's quench, last relaxed in r²SCAN+rVV10 by our DFT code.", "cubic_cell_side_angstrom": 15.408, "positions_angstrom": {"As": [[1.69, 14.05, 8.84], [4.41, 7.35, 6.49], [5.0, 3.84, 5.26], [3.85, 6.08, 12.21], [0.44, 14.31, 15.4], [10.86, 11.62, 7.2], [12.82, 9.54, 2.8], [4.05, 7.7, 8.97], [8.97, 14.49, 14.59], [14.84, 14.72, 11.34], [6.29, 2.41, 8.8], [9.79, 12.17, 14.11]], "Te": [[14.55, 0.13, 5.78], [2.64, 9.15, 5.63], [6.3, 13.16, 4.27], [13.42, 10.79, 6.6], [12.41, 4.9, 8.77], [11.74, 2.41, 1.0], [0.35, 8.11, 9.0], [13.82, 14.89, 13.77], [1.98, 1.32, 8.67], [13.13, 2.27, 8.03], [14.66, 5.43, 15.33], [11.75, 2.34, 5.4], [7.0, 6.41, 4.04], [11.17, 11.23, 10.29], [9.87, 11.5, 1.32], [9.53, 13.42, 11.03], [8.61, 4.61, 14.89], [12.02, 14.05, 7.48], [6.58, 0.65, 6.84], [1.27, 11.0, 9.42], [12.95, 5.02, 4.71], [0.13, 1.02, 1.58], [10.93, 7.07, 1.81], [9.26, 3.71, 6.5], [4.87, 0.66, 11.47], [2.98, 0.38, 2.2], [13.2, 10.67, 0.38], [3.87, 11.04, 0.02], [12.52, 15.11, 1.82], [15.06, 5.68, 12.43], [7.69, 10.75, 13.61], [1.85, 13.78, 11.95], [0.31, 7.85, 6.17], [7.65, 12.23, 7.87], [6.83, 5.35, 11.21], [6.03, 13.68, 12.39], [4.24, 10.17, 12.81], [10.06, 15.34, 6.04], [4.3, 13.56, 8.45], [10.02, 8.46, 7.32], [0.16, 9.44, 14.8], [6.56, 7.88, 9.86], [6.09, 0.1, 2.79], [15.13, 3.94, 3.37], [12.37, 8.15, 5.91], [0.8, 2.52, 5.48], [3.64, 13.18, 5.24], [8.96, 2.03, 1.53], [3.28, 5.3, 9.75], [9.64, 5.46, 4.12], [1.44, 9.5, 1.97], [15.17, 5.27, 9.34], [2.47, 13.09, 2.67], [7.79, 11.07, 10.56], [14.82, 7.78, 2.86], [6.71, 2.34, 12.69], [0.67, 13.36, 6.44], [6.47, 10.33, 6.29], [8.62, 1.95, 9.94], [6.36, 14.4, 15.06], [6.69, 4.68, 7.53], [14.09, 8.91, 12.04], [9.98, 7.63, 11.49], [3.91, 3.47, 2.63], [9.19, 8.64, 0.18], [5.36, 9.41, 1.65], [9.78, 14.33, 1.74], [2.28, 8.22, 12.45], [4.02, 1.45, 5.94], [3.61, 7.26, 1.83], [7.62, 6.91, 13.62], [10.62, 1.61, 13.02], [8.68, 9.63, 4.54], [9.95, 12.06, 4.69], [9.55, 4.78, 10.56], [4.8, 3.15, 14.65], [2.52, 4.11, 13.28], [13.89, 11.59, 11.03], [11.41, 5.26, 15.0], [11.92, 8.11, 9.49], [7.83, 1.91, 4.29], [11.65, 8.84, 13.67], [12.57, 3.62, 12.46], [4.03, 10.8, 9.06], [11.61, 0.14, 10.92], [15.23, 1.85, 10.43], [5.81, 5.28, 1.68], [13.92, 11.66, 4.01], [2.51, 15.32, 14.16], [2.92, 5.22, 6.15], [14.38, 2.67, 14.57]]}}, "density": {"method": "The volume that VASP's r²SCAN+rVV10 gave after the learned potential's quench.", "known_error": "It was about 4% under the measured density in 32 chalcogenide glasses and films.", "g_per_cm3": 5.68}, "thermal_conductivity": {"method": "Calculated by the harmonic theory of Allen and Feldman, in r²SCAN+rVV10 without spin, by our plane-wave PAW DFT code. That relaxed the cell's atoms again at its volume, to 0.003 eV/Å, and found its force constants by perturbation theory, at 300 eV and Γ. They were interpolated to 4×4×4 wavevectors. The long-ranged forces of the Born charges are left out in this cell, where the filled and empty levels at that k-point, which may be a defect's, lie within 0.5 eV, and the levels there are smeared by 0.05 eV. A mode's diffusivity sums its couplings to the others by the heat flux, and we gave that sum's delta function a Gaussian's standard deviation of 0.25 meV, which is four spacings of the lower half of the modes. The modes have Bose–Einstein statistics, and the structure is frozen at every temperature. Anharmonicity, the long free paths of sound waves, any electrons' heat and a film's interfaces are left out.", "known_error": "It usually reads low, and it failed its check on changes. For about 35 chalcogenide glasses and films at room temperature, it gave a median of about 0.75 of the measured value, and 0.6 to 1.15 for eight in ten. Most bulk selenides read about 0.7, as did Ge₂Sb₂Te₅, the best-measured film, while one laboratory's films and two Te-rich glasses mostly read high. It followed the changes among bulk Ge–Ga–Se glasses, but among like tellurides it did worse than assuming none. Other temperatures are unchecked, and many such glasses soften or crystallise below 600 K.", "cautions": ["Some of these results are doubtful; see the notes after them."], "at_300_k_w_per_m_k": 0.149, "along_x_y_and_z_at_300_k_w_per_m_k": [0.149, 0.158, 0.141], "by_temperature_w_per_m_k": {"100 K": 0.142, "150 K": 0.146, "200 K": 0.148, "250 K": 0.149, "300 K": 0.149, "400 K": 0.15, "500 K": 0.15, "600 K": 0.15}, "notes_on_the_results": {"cautions": ["In this cell, some interpolated modes away from Γ are imaginary, and are left out."]}}, "notes_on_the_results": {"remarks": ["1 of the 6 melts showed Bragg peaks at first, and ended amorphous only when cooled again, faster."]}, "run_times": ["r²SCAN+rVV10 relaxation, perturbation theory and Allen–Feldman sums in our DFT code (103 atoms): 5,023 s on 16 vCPUs (Intel Xeon)."]}